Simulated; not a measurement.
{"formula": "Sc2Ag2Zn15", "space_group": "R-3m", "property": "optical response and colour of a metal", "method": {"name": "r²SCAN", "program": "dft", "known_error": "In our tests on 21 metals, its reflectance near 633 nm missed the measured one by 4 percentage points in the median, but by 19 to 28 in copper, TiN and AuAl₂, and in an earlier test by 38 in VN."}, "notes": ["The spectrum is that of independent particles, without local fields or spin–orbit coupling. The free electrons' damping isn't calculated, but taken as 0.1 eV. The transitions between bands are smeared by 0.1 eV, and their lifetimes, which would smooth peaks and dips, are left out.", "A reflectance is a flat surface's at normal incidence, and the colour is that of its mirror reflection in daylight. They and ε are means over polarisations. The film is free-standing and has that mean ε, and the sunlight is AM1.5G. The sphere is far smaller than the wavelength, and a value for a range is a mean over photon energy. The dip is the lowest clear local minimum from 390 to 750 nm, and its place is only rough.", "The lowest plasmon is taken as the first energy at which ε₁ rises through zero with an ε₂ under 2, or under 5 if that zero is sharp. The strongest peak of energy loss can lie far higher. Over 8 eV ε₁ often grazes zero, so the plasmon can be many eV wide, and another zero could have counted. Its energy hasn't been tested against measurement."], "structure": {"cell": {"a": 8.834, "c": 12.862}, "sites": [["Sc", "6c", 0, 0, 0.3432], ["Ag", "6c", 0, 0, 0.1086], ["Zn", "9d", 0.5, 0, 0.5], ["Zn", "18f", 0.3035, 0, 0], ["Zn", "18h", 0.1604, 0.8396, 0.4866]], "relaxed_in": "r²SCAN", "starting_structure": "a calculated one from the Alexandria database"}, "values": {"unscreened_plasma_energy_of_free_electrons_eV": 4.25, "least_unscreened_plasma_energy_over_polarisations_eV": 3.85, "polarisation_of_plasmon_and_onset": "along c", "lowest_plasmon_eV": 12.18, "interband_onset_eV": null, "reflectance_percent": {"450 nm": 57, "550 nm": 53, "633 nm": 54, "650 nm": 55}, "permittivity_at_633_nm": {"ε1": -0.68, "ε2": 20}, "dip_in_reflectance": {"wavelength_nm": 570, "reflectance_percent": 53}, "interband_ε2": {"0.5 eV": 129, "0.75 eV": 59, "1 eV": 39, "1.25 eV": 26, "1.5 eV": 20, "2 eV": 20, "3 eV": 22, "5 eV": 5.1}, "plasmonic_quality_−ε1/ε2_at_633_nm": 0.03, "colour_CIELAB": {"L*": 78, "a*": 1, "b*": -3, "C*": 4}, "sunlight_absorbed_by_an_opaque_piece_percent": 35, "daylight_through_a_10_nm_film_percent": 21, "width_of_hyperbolic_range_eV": 0.0, "absorption_of_a_small_sphere_in_water_um2_per_um3": {"400 to 700 nm": 12, "700 to 1350 nm": 5.1}, "mean_interband_ε2_from_800_to_2500_nm": 46}, "ground_state": {"method": "r²SCAN", "program": "dft", "energy_above_hull_meV_per_atom": 4, "magnetic_order": "none"}, "notes_on_the_results": {"notes": ["The free electrons' plasma energy is 4.25 eV (3.8 across c and 5.0 along c). The plasmon is given for light polarised along c, where the crystal conducts best. That polarisation's ε₁ first rises through zero at 2.11 eV, but with an ε₂ of 20 that is too damped to count as a plasmon. The lowest zero that is sharp, or has little loss, is the plasmon at 12.18 eV.", "For light polarised along c, the ε₂ of the transitions between bands is already over 1 at 0.3 eV, the lowest energy that is looked at, so no onset is given. A clear window, in which it stays under 1 just above the plasmon, is looked for only where the plasmon lies under 5 eV.", "The absorption of a small sphere of it in water has no strong, clear peak between 0.5 and 5 eV, but rises to 65 μm² per μm³ by 5 eV. The sphere's plasmon needs ε₁ near −3.5 and a small ε₂.", "From 2.13 eV to 2.29 eV, ε₁ is negative for one polarisation and positive for another, and that is the widest of several such stretches. But to count as hyperbolic it has to be larger in size than ε₂ in both, and no such range is 0.05 eV wide. Within that stretch it comes nearest at 2.24 eV, where ε is 2.9 + 21i across c and −0.36 + 21i along c."]}, "run_times": {"this_property": ["r²SCAN single point with independent-particle optics (19 atoms, 200 k-points, 219 bands, k·p interpolation between the k-points): 2.5 min on 4 vCPUs (AMD EPYC)."]}}